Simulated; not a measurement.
{"formula": "Cu2PtAl", "space_group": "F-43m", "property": "plasma frequency and Fermi velocity", "method": {"name": "r²SCAN", "program": "The DFT code and BoltzTraP2 26.3.1", "known_error": "In our tests on 28 metals, its plasma frequencies missed the measured ones by 13% in the median and were mostly too high, most of all in the magnets Fe and FeSn, at 1.7 and 2.6 times the measured."}, "notes": ["BoltzTraP2 interpolated the bands from 145 irreducible k-points. The sums over the Fermi surface are at 300 K, without spin–orbit coupling. The plasma frequency is Drude's, unscreened. All electrons are taken to have one mean free path λ, which isn't calculated. Correlations that make electrons heavier are left out."], "values": {"plasma_frequency_eV": 8.38, "rms_fermi_velocity_1e5_m_per_s": 10.8, "resistivity_times_mean_free_path_1e-16_ohm_m2": 7.56}, "structure": {"cell": {"a": 5.936}, "sites": [["Cu", "4a", 0, 0, 0], ["Cu", "4c", 0.25, 0.25, 0.25], ["Pt", "4b", 0.5, 0.5, 0.5], ["Al", "4d", 0.75, 0.75, 0.75]], "relaxed_in": "r²SCAN", "starting_structure": "a calculated one from the Alexandria database"}, "ground_state": {"method": "r²SCAN", "program": "dft", "energy_above_hull_meV_per_atom": 68, "magnetic_order": "none"}, "notes_on_the_results": {"notes": ["On their own k-mesh, these sums have 0.30 states per eV and atom at the Fermi level."]}, "run_times": {"this_property": ["r²SCAN single point with band energies, 3 runs (4 atoms, 1,024 k-points): from 7 s (bands at 56 k-points) to 21 s (bands at 145 k-points) on 4 vCPUs (Intel Xeon), summing to 47 s.", "BoltzTraP2, band interpolation and Boltzmann transport, 2 runs (4 atoms, 3 bands): 9 s (145 irreducible k-points) and 10 s (56 irreducible k-points) on 4 vCPUs (AMD EPYC).", "Together these used 4.4 vCPU-minutes."]}}